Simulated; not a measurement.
{"formula": "HgTe", "space_group": "P6_3mc", "property": "plasma frequency and Fermi velocity", "method": {"name": "r²SCAN+rVV10", "program": "The DFT code and BoltzTraP2 26.3.1", "known_error": "In our tests on 28 metals, its plasma frequencies missed the measured ones by 13% in the median and were mostly too high, most of all in the magnets Fe and FeSn, at 1.7 and 2.6 times the measured."}, "caution": "Some of these results are doubtful; see the notes after them.", "values": {"plasma_frequency_eV": null, "rms_fermi_velocity_1e5_m_per_s": null, "resistivity_times_mean_free_path_1e-16_ohm_m2": null}, "structure": {"cell": {"a": 4.606, "c": 7.571}, "sites": [["Hg", "2b", "1/3", "2/3", 0], ["Te", "2b", "1/3", "2/3", 0.3741]], "relaxed_in": "r²SCAN+rVV10", "starting_structure": "a calculated one from the Alexandria database"}, "ground_state": {"method": "r²SCAN+rVV10", "program": "dft", "energy_above_hull_meV_per_atom": 8, "magnetic_order": "none"}, "notes_on_the_results": {"notes": ["BoltzTraP2 interpolated the bands from 5220 irreducible k-points. The sums over the Fermi surface are at 300 K, without spin–orbit coupling. The plasma frequency is Drude's, unscreened. All electrons are taken to have one mean free path λ, which isn't calculated. Correlations that make electrons heavier are left out. The figures below failed a check, so they are only a guide, and aren't given as values.", "The plasma frequency is 0.21 eV in the ab plane and 0.18 along c, with a root mean square of 0.20. The root-mean-square velocity is 4.14 × 10⁵ m/s. On their own k-mesh, these sums have 0.003 states per eV and atom at the Fermi level.", "The resistivity times λ is 6400 × 10⁻¹⁶ Ω m² in the ab plane and 9200 along c, with a harmonic mean of 7100. A product of over 999 isn't given as a value, since it is only rough, and the k-mesh's noise can make it far too low.", "With under 0.02 states per eV and atom at the Fermi level the sums are unsure, since the k-meshes may miss or misjudge such small pockets of carriers. The valence and conduction bands overlap by next to nothing, if at all, so the number of carriers depends strongly on the temperature.", "A plasma frequency under 0.2 eV may be mostly the k-mesh's noise.", "The remaining notes are on the crystal's structure and ground state.", "The crystal lies 8 meV per atom above another structure of this formula, a measured one (COD 1537778) in space group F-43m.", "The ground state's bands, in r²SCAN+rVV10, touch or overlap only slightly, and that functional can close a real gap."]}, "run_times": {"this_property": ["r²SCAN+rVV10 single point with band energies, 2 runs (4 atoms, 486 k-points): 16 s (bands at 56 k-points) and 20 s (bands at 120 k-points) on 4 vCPUs (AMD EPYC).", "r²SCAN+rVV10 single point with band energies, 10 runs (4 atoms, 486 k-points): from 8 s (bands at 308 k-points) to 33 s (bands at 2,610 k-points) on 16 vCPUs (AMD EPYC), summing to 2.6 min.", "BoltzTraP2, band interpolation and Boltzmann transport, 5 runs (4 atoms, 3 bands): from 3 s (56 irreducible k-points) to 27 s (2,002 irreducible k-points) on 4 vCPUs (AMD EPYC), summing to 41 s.", "BoltzTraP2, band interpolation and Boltzmann transport (4 atoms, 3 bands, 5,220 irreducible k-points): 3.2 min on 32 vCPUs (AMD EPYC).", "Together these used 2.5 vCPU-hours."]}}